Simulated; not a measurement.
{"formula": "RhF3", "space_group": "R-3c", "property": "point defect", "of": {"defect": "interstitial Li"}, "method": {"name": "HSE06 supercell at one k-point, with the atoms held where r²SCAN left them after a search in PBEsol, and corrected for its size", "program": "VASP 6.6.1, with our DFT code for the band gap and the permittivities, and pydefect 0.10.1 for the correction", "known_error": "This sort of defect wasn't checked systematically, but donors' levels deeper than 0.1 eV were 0.3 eV from measured ones on average, and anion vacancies' 0.5 eV."}, "notes": ["Charges from +1 to −3 were calculated, in a supercell of 64 atoms whose images lie 9.8 Å apart. There, at one mean-value k-point, away from Γ, VASP relaxed 13 defect structures with PBEsol, and then, with r²SCAN, the best at each charge that the defect held. A relaxation stops, often at its first step in the second functional, once it is predicted to gain under 4 meV more in the first or 8 meV in the second, and that gain is counted. One that runs out of steps may have up to 50 meV left. The size correction (after Kumagai and Oba) uses a static permittivity of 6.4 to 7.3 by axis.", "Only the nearest neighbours are listed, so longer bonds may be left out.", "In such a compound of Rh, HSE06's gap may be too wide as well as too narrow, and the levels' depths err with it.", "The remaining notes are on the crystal's structure and ground state.", "In our tests on compounds of Rh, Ir, Pd, Pt or Au with oxygen or a halogen, the gap in r²SCAN was typically 30 to 50% narrower than HSE06's, which may itself be too wide."], "caution": "Some of these results are doubtful; see the notes after them.", "structure": {"cell": {"a": 4.884, "c": 13.603}, "sites": [["Rh", "6b", 0, 0, 0], ["F", "18e", 0.3344, 0, 0.25]], "relaxed_in": "r²SCAN", "starting_structure": "a measured one from the Crystallography Open Database"}, "values": {"host_band_gap_eV": 3.15, "stable_charges": [1, 0], "further_charges_may_be_stable": true, "transition_levels": [{"charges": "+1/0", "above_valence_band_eV": 2.39, "below_conduction_band_eV": 0.76}]}, "ground_state": {"method": "r²SCAN", "program": "our DFT code", "energy_above_hull_meV_per_atom": 0, "magnetic_order": "none"}, "notes_on_the_results": {"notes": ["VASP then ran HSE06 on three of the defect's structures and on the perfect cell, with the atoms held. Those are the states that were stable in r²SCAN or might become so, and the hybrid hasn't tested any other charge. The valence-band top is the perfect cell's highest level, moved by r²SCAN's step from its k-point to the true top, and the gap of 3.1 eV is HSE06's by our DFT code.", "As the Fermi level rises through the gap, the defect's charge goes from +1 to 0. (+1/0) lies 2.39 eV above the valence-band top and 0.76 eV below the conduction-band bottom. No negative state was found to be stable in the gap (but no starting structure put a second electron into the first one's distortion).", "Counting from the valence-band top, the study from r²SCAN's energies, in the same gap, has (+1/0) at 2.36 eV. That study's energy at a charge of 0 isn't plain r²SCAN's, whose self-interaction tends to spread a carrier. The trapped electron's energy is taken from its orbital, as calculated in the same structure without that carrier.", "At a charge of +1, it has 6 F at 1.83 to 2.13 Å. At a charge of 0, with one unpaired electron and 75% of the atoms' spin on one Rh, it has 6 F at 1.86 to 2.09 Å.", "At a charge of 0, HSE06 leaves a force of 0.9 eV/Å, net of any in the perfect cell, on an atom, so that state might gain up to some tenths of an eV by relaxing. With self-interaction taken out, the study in r²SCAN traps an electron 0.78 eV from the conduction-band bottom, at a charge of 0. Methods can differ by half an eV or more on such a carrier, even on one structure."]}, "run_times": {"this_property": ["Our DFT code, r²SCAN single point (8 atoms, 100 k-points): 7 s on 4 vCPUs (AMD EPYC).", "Our DFT code, HSE06 single point with band energies (8 atoms, 196 k-points, bands at 3 k-points): 42 s on 16 vCPUs (AMD EPYC).", "Our DFT code, r²SCAN single point with band energies (8 atoms, 6×6×6 k-mesh, bands at 4 k-points): 7 s on 4 vCPUs (AMD EPYC).", "Our DFT code, r²SCAN DFPT Γ-point phonons, permittivity and Born charges with their ground state (8 atoms, 196 k-points, further k-points of its own for the field's response): 19 s on 16 vCPUs (AMD EPYC).", "pydefect, finite-size charge corrections, 24 runs: 2 to 3 s each on 4 vCPUs, summing to 49 s.", "Its runs, timed or not, include those on the perfect crystal, and the semilocal search for the defect's structures."]}}